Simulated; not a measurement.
{"material": "amorphous SiO₂/largely crystalline HfO₂ with an oxide layer of 50% Sc and 50% V", "family": "dipole layers between amorphous silica and largely crystalline hafnia", "design": {"dopant": "Sc", "codopant": "V", "share": 50}, "added_cations_1e14_per_cm2": {"Sc": 3.63, "V": 3.63}, "method": "Learned potentials made this structure. NEP89 quenched the two films, and PET-MAD relaxed them, and then, with every mass set to 25 u, melted the middle of the stack at 5000 K, held it at 3200 K for 4.5 ps, cooled it to 1400 K in 9 ps and then to 100 K, and relaxed it. r²SCAN at 500 eV (PAW, Γ point, dipole correction) then relaxed it for up to 12 steps, towards 0.12 eV/Å. Atoms tagged 0 stayed where the potentials put them, and those tagged 2 moved as one body. The undoped stacks' and crystalline oxides' values were calculated beforehand in the DFT code, with the same PAW files. A threshold shift is the vacuum step of a blank, which is the same stack with a layer of HfO₂, less this stack's.", "check_against_measurements": "This method missed its check: for six elements, differences between mean shifts were 0.32 V off, where 0.25 was allowed and predicting no change gives 0.44. That supports a large change's direction, and not its size. The other quantities are unchecked. Measured with Sc alone, in other stacks: −0.05 V for a whole film of its oxide, with fixed charge taken out (Adachi et al., ECS Transactions 11(4), 157, 2007). No measured shift was compared for V.", "limits": "There is no silicon channel, gate metal or fixed charge, and the layer was put at the interface by hand. The potentials have no explicit long-range electrostatics. PET-MAD's energies favour large dipoles more than r²SCAN's do, so it probably exaggerates differences between layers. The slab's free faces can set its gap. The melt's height is fixed by an assumed volume for each oxide, which the added thickness mostly repeats.", "note": "This is one small glass. Its step scatters from glass to glass by 0.6 to 1.2 V, depending on the layer, so only the mean of many is a prediction. A state's shares are as the DFT code divides it among the atoms, and another division would give other shares.", "zero_of_the_shifts": "The blank only adds HfO₂ to HfO₂, which should shift nothing, yet its vacuum step lies 0.26 ± 0.05 V from that of the stack with no layer, for an unknown cause. So the zero of these shifts is unsure by about that much, and those from the blank were mostly more negative than the measured ones. This layer's mean shift is negative from the blank and positive from the stack with no layer, so the calculation doesn't show which way it moves a threshold.", "threshold_shift_of_all_cells_V": {"mean": -0.174, "standard_error": 0.071, "cells": 126, "mean_from_the_stack_with_no_layer": 0.092}, "r2SCAN": {"vacuum_step_hafnia_less_silica_eV": -1.059, "slab_gap_eV": 1.656, "highest_filled_state_shares": {"O": 0.95, "Si": 0.0, "Hf": 0.05, "V": 0.0, "Sc": 0.0}, "lowest_empty_state_shares": {"O": 0.26, "Si": 0.0, "Hf": 0.02, "V": 0.71, "Sc": 0.01}, "threshold_shift_V": -0.434, "largest_force_left_eV_per_angstrom": 0.081, "dopants": {"Sc": {"effective_coordination_number": 4.51, "oxygen_bond_angstrom": 2.079, "share_of_its_oxygens_on_Si": 0.42, "share_of_its_oxygens_on_Hf": 0.42}, "V": {"effective_coordination_number": 3.85, "oxygen_bond_angstrom": 1.704, "share_of_its_oxygens_on_Si": 0.14, "share_of_its_oxygens_on_Hf": 0.43}}, "Si_O_Si_bridges": 42, "oxygens_on_one_Si": 12, "O_O_bonds": 0}, "HSE06_on_that_structure": {"vacuum_step_hafnia_less_silica_eV": -1.146, "slab_gap_eV": 2.788}, "structure_from_the_learned_potentials": {"cell_angstrom": [10.5, 10.5, 29.0], "elements": "O Si Si O O Si Si O O Si O O Si O O O O O Si O O O O O O O O O Si O O Si O O O Si Si O O O Si O O O Si O O Si O O Si Si Si O Si O O O O Si O O Si Si Si O Si Si O O O O Hf Hf O Hf Hf O O O Hf Hf O O O O O O O O O O Hf O O O Hf Hf Hf O O O O O O Hf O Hf O O O O O O O O O Hf Hf Hf O O O Hf O O O Hf O O Hf Hf Hf O O Hf O O Hf O O Hf O Hf V O O O Sc O V O O O O Sc Sc O O O V V Sc O O O O O", "tags": "100010111110100100110000101010101110111100001000010111000110101000100110121112112212122212122221121221112221121211222221211111121211212222111122111111111111111111111111", "positions_angstrom": [[10.395, 0.227, 9.662], [2.773, 7.508, 5.938], [5.548, 6.995, 6.742], [3.584, 1.217, 7.683], [2.458, 1.003, 9.941], [3.217, 6.475, 8.448], [0.137, 4.212, 10.005], [3.051, 3.1, 11.988], [4.67, 10.123, 9.521], [6.09, 9.687, 10.248], [8.133, 2.357, 9.354], [2.497, 7.604, 7.537], [1.884, 2.215, 12.705], [8.548, 8.969, 5.78], [0.393, 4.509, 6.516], [6.741, 5.497, 12.566], [6.854, 7.806, 7.254], [10.115, 5.268, 8.879], [3.917, 1.0, 9.229], [6.023, 8.058, 10.344], [9.142, 8.653, 8.35], [6.147, 5.694, 5.98], [2.276, 0.732, 5.55], [8.913, 0.657, 7.317], [1.473, 4.728, 10.781], [10.33, 0.14, 5.173], [0.535, 2.791, 9.293], [8.212, 4.478, 7.224], [0.901, 1.415, 10.09], [4.796, 1.503, 5.4], [9.315, 4.018, 10.964], [2.027, 4.667, 6.47], [2.948, 6.962, 10.0], [6.119, 10.272, 11.756], [4.893, 2.211, 9.727], [0.05, 9.358, 8.77], [5.322, 3.724, 9.41], [0.716, 1.776, 11.663], [5.724, 1.616, 14.16], [2.654, 8.936, 11.732], [6.69, 4.342, 6.681], [7.545, 0.778, 5.056], [4.416, 7.71, 5.786], [2.776, 3.269, 6.06], [7.189, 2.183, 13.598], [5.593, 3.934, 7.823], [2.401, 5.958, 5.502], [9.656, 5.201, 7.332], [9.346, 6.672, 6.721], [7.355, 2.52, 12.014], [8.824, 0.057, 5.785], [3.023, 4.592, 11.335], [1.797, 7.769, 10.905], [0.828, 8.355, 9.762], [1.202, 10.078, 5.878], [2.55, 5.073, 7.958], [4.798, 6.534, 8.102], [0.988, 7.061, 12.096], [4.151, 4.661, 10.07], [6.364, 1.635, 5.814], [6.656, 4.243, 10.199], [6.475, 1.238, 7.396], [7.893, 3.272, 10.698], [3.366, 1.736, 6.167], [7.773, 1.135, 8.379], [0.888, 9.844, 7.468], [8.161, 0.189, 15.418], [8.456, 7.984, 7.046], [6.737, 3.186, 5.568], [3.649, 5.743, 12.26], [7.291, 10.404, 9.374], [1.851, 8.677, 5.284], [4.647, 2.151, 20.226], [4.63, 2.292, 23.518], [8.079, 3.028, 18.572], [8.423, 1.659, 20.093], [1.124, 3.608, 19.827], [2.879, 1.144, 23.942], [6.946, 8.722, 17.971], [9.938, 4.922, 20.235], [2.877, 10.209, 22.414], [6.382, 10.208, 22.413], [1.513, 10.483, 17.625], [4.63, 3.545, 21.936], [5.749, 6.041, 17.771], [6.382, 8.835, 23.883], [9.88, 8.834, 23.894], [8.141, 8.797, 21.931], [1.499, 5.447, 15.505], [2.878, 6.396, 23.943], [4.272, 7.778, 19.258], [4.63, 0.82, 22.127], [9.877, 4.954, 22.419], [8.129, 6.073, 22.123], [6.381, 1.143, 23.941], [3.941, 0.272, 19.656], [8.192, 8.843, 19.687], [4.629, 7.542, 23.514], [1.425, 3.367, 15.861], [1.122, 8.796, 21.931], [8.132, 3.547, 21.934], [9.377, 10.349, 20.171], [2.872, 4.956, 20.311], [4.55, 0.118, 17.137], [1.129, 0.824, 22.125], [2.876, 4.956, 22.421], [4.628, 6.07, 22.128], [2.804, 1.375, 18.082], [6.23, 5.081, 20.235], [6.381, 3.584, 23.889], [6.52, 2.001, 20.56], [8.132, 0.823, 22.122], [7.44, 1.327, 16.404], [1.523, 3.116, 17.918], [1.128, 3.545, 21.938], [2.875, 8.836, 23.882], [6.38, 6.395, 23.941], [8.132, 2.29, 23.516], [6.38, 4.957, 22.418], [8.138, 4.945, 19.386], [4.631, 8.795, 21.931], [4.674, 2.535, 18.296], [8.875, 7.062, 13.248], [8.268, 7.356, 17.03], [8.262, 6.908, 19.18], [3.085, 2.191, 16.106], [10.2, 2.326, 20.174], [8.131, 7.542, 23.514], [3.137, 5.534, 17.8], [9.875, 3.582, 23.892], [8.223, 3.294, 16.473], [5.138, 9.461, 18.699], [1.126, 7.544, 23.515], [6.535, 9.894, 20.191], [9.876, 6.391, 23.943], [9.88, 10.204, 22.416], [9.879, 1.139, 23.944], [1.127, 6.071, 22.127], [4.444, 5.895, 19.512], [4.222, 6.211, 15.466], [6.131, 7.854, 13.052], [0.412, 9.215, 16.633], [2.879, 3.585, 23.894], [1.129, 2.29, 23.52], [7.265, 6.705, 13.556], [2.558, 2.218, 20.039], [1.336, 8.879, 14.321], [2.518, 0.804, 13.254], [5.307, 6.594, 11.417], [1.278, 3.021, 13.924], [2.622, 9.589, 13.363], [7.788, 3.371, 14.492], [9.709, 10.498, 15.763], [4.09, 9.337, 14.066], [7.307, 9.32, 15.274], [6.062, 9.956, 13.627], [5.114, 1.814, 16.23], [8.374, 5.253, 17.307], [9.855, 7.485, 15.766], [10.059, 2.965, 16.156], [5.671, 5.555, 16.192], [2.697, 6.334, 16.412], [0.265, 7.103, 13.926], [9.549, 8.699, 17.992], [8.03, 0.77, 13.854], [2.12, 7.841, 16.744], [5.885, 3.897, 16.175], [7.01, 6.427, 15.38]]}, "structure_after_r2SCAN": {"cell_angstrom": [10.5, 10.5, 29.0], "elements": "O Si Si O O Si Si O O Si O O Si O O O O O Si O O O O O O O O O Si O O Si O O O Si Si O O O Si O O O Si O O Si O O Si Si Si O Si O O O O Si O O Si Si Si O Si Si O O O O Hf Hf O Hf Hf O O O Hf Hf O O O O O O O O O O Hf O O O Hf Hf Hf O O O O O O Hf O Hf O O O O O O O O O Hf Hf Hf O O O Hf O O O Hf O O Hf Hf Hf O O Hf O O Hf O O Hf O Hf V O O O Sc O V O O O O Sc Sc O O O V V Sc O O O O O", "tags": "100010111110100100110000101010101110111100001000010111000110101000100110121112112212122212122221121221112221121211222221211111121211212222111122111111111111111111111111", "positions_angstrom": [[10.391, 0.231, 9.655], [2.773, 7.508, 5.938], [5.548, 6.995, 6.742], [3.584, 1.217, 7.683], [2.466, 0.974, 9.929], [3.217, 6.475, 8.448], [0.17, 4.213, 9.991], [3.111, 3.076, 11.88], [4.684, 10.128, 9.497], [6.098, 9.699, 10.225], [8.187, 2.372, 9.299], [2.497, 7.604, 7.537], [1.955, 2.22, 12.645], [8.548, 8.969, 5.78], [0.393, 4.509, 6.516], [6.757, 5.505, 12.429], [6.854, 7.806, 7.254], [10.115, 5.268, 8.879], [3.924, 1.004, 9.224], [6.037, 8.076, 10.303], [9.142, 8.653, 8.35], [6.147, 5.694, 5.98], [2.276, 0.732, 5.55], [8.913, 0.657, 7.317], [1.501, 4.743, 10.76], [10.33, 0.14, 5.173], [0.576, 2.791, 9.287], [8.212, 4.478, 7.224], [0.916, 1.405, 10.08], [4.796, 1.503, 5.4], [9.352, 4.008, 10.947], [2.027, 4.667, 6.47], [2.989, 6.972, 9.993], [6.13, 10.293, 11.73], [4.897, 2.214, 9.724], [0.05, 9.358, 8.77], [5.335, 3.724, 9.404], [0.752, 1.751, 11.659], [5.853, 1.64, 14.085], [2.776, 8.964, 11.685], [6.69, 4.342, 6.681], [7.545, 0.778, 5.056], [4.416, 7.71, 5.786], [2.776, 3.269, 6.06], [7.292, 2.208, 13.505], [5.593, 3.934, 7.823], [2.401, 5.958, 5.502], [9.656, 5.201, 7.332], [9.346, 6.672, 6.721], [7.394, 2.48, 11.913], [8.824, 0.057, 5.785], [3.057, 4.594, 11.299], [1.866, 7.815, 10.883], [0.866, 8.38, 9.756], [1.202, 10.078, 5.878], [2.55, 5.073, 7.958], [4.798, 6.534, 8.102], [1.106, 7.089, 12.076], [4.172, 4.68, 10.035], [6.364, 1.635, 5.814], [6.691, 4.232, 10.148], [6.475, 1.238, 7.396], [7.934, 3.28, 10.637], [3.366, 1.736, 6.167], [7.773, 1.135, 8.379], [0.888, 9.844, 7.468], [8.429, 0.301, 15.328], [8.456, 7.984, 7.046], [6.737, 3.186, 5.568], [3.686, 5.722, 12.247], [7.31, 10.417, 9.379], [1.851, 8.677, 5.284], [4.876, 2.41, 20.058], [4.896, 2.6, 23.304], [8.296, 3.273, 18.373], [8.638, 1.895, 19.875], [1.339, 3.865, 19.646], [3.145, 1.452, 23.728], [7.102, 8.969, 17.858], [10.216, 5.233, 19.999], [3.143, 10.518, 22.201], [6.648, 10.516, 22.199], [1.737, 10.63, 17.467], [4.896, 3.853, 21.722], [6.002, 6.357, 17.556], [6.648, 9.144, 23.669], [10.146, 9.143, 23.68], [8.407, 9.105, 21.718], [1.718, 5.631, 15.315], [3.143, 6.705, 23.73], [4.473, 7.992, 19.086], [4.896, 1.129, 21.914], [10.143, 5.263, 22.205], [8.395, 6.381, 21.91], [6.647, 1.452, 23.727], [4.123, 0.507, 19.546], [8.426, 9.107, 19.495], [4.895, 7.851, 23.301], [1.623, 3.56, 15.723], [1.387, 9.105, 21.718], [8.398, 3.855, 21.721], [9.637, 10.604, 19.958], [3.112, 5.229, 20.081], [4.734, 0.278, 17.009], [1.395, 1.132, 21.912], [3.142, 5.264, 22.208], [4.894, 6.378, 21.915], [2.977, 1.562, 17.956], [6.494, 5.363, 20.016], [6.647, 3.893, 23.676], [6.758, 2.329, 20.369], [8.398, 1.132, 21.909], [7.722, 1.456, 16.285], [1.678, 3.271, 17.751], [1.394, 3.854, 21.725], [3.141, 9.144, 23.669], [6.645, 6.703, 23.728], [8.398, 2.599, 23.303], [6.645, 5.265, 22.204], [8.402, 5.211, 19.167], [4.896, 9.104, 21.718], [4.88, 2.697, 18.103], [9.069, 6.919, 13.132], [8.386, 7.647, 16.819], [8.479, 7.173, 18.956], [3.257, 2.352, 15.961], [10.387, 2.617, 20.036], [8.397, 7.851, 23.3], [3.499, 5.605, 17.513], [10.141, 3.891, 23.679], [8.388, 3.511, 16.314], [5.335, 9.696, 18.6], [1.392, 7.852, 23.302], [6.802, 10.238, 20.005], [10.142, 6.699, 23.73], [10.146, 10.513, 22.203], [10.145, 1.448, 23.73], [1.393, 6.38, 21.914], [4.704, 6.122, 19.312], [4.437, 6.501, 15.208], [6.36, 7.917, 12.962], [0.64, 9.38, 16.458], [3.145, 3.894, 23.68], [1.394, 2.598, 23.307], [7.435, 6.681, 13.384], [2.79, 2.488, 19.869], [1.562, 8.902, 14.27], [2.621, 0.84, 13.23], [5.312, 6.642, 11.407], [1.398, 3.11, 13.824], [2.804, 9.631, 13.309], [7.896, 3.435, 14.331], [10.016, 10.694, 15.517], [4.275, 9.378, 14.007], [7.666, 9.347, 15.29], [6.259, 9.979, 13.585], [5.259, 1.977, 16.106], [8.543, 5.482, 17.104], [10.06, 7.639, 15.644], [10.225, 3.282, 15.982], [5.818, 5.756, 16.025], [2.954, 6.506, 16.218], [0.446, 7.071, 13.92], [9.687, 9.001, 17.755], [8.135, 0.784, 13.749], [2.349, 7.956, 16.69], [6.015, 4.094, 16.033], [7.19, 6.516, 15.192]]}, "run_times": ["melt and quench of 2 cells with the learned potential PET-MAD, 64 runs (168 atoms): 1,994 to 5,073 s each on 4 vCPUs (AMD EPYC, Intel Xeon).", "r²SCAN relaxation, 128 runs (168 atoms): 128 to 999 s each on 16 vCPUs (AMD EPYC, Intel Xeon).", "HSE06 single point, 4 runs (168 atoms): 721 to 1,553 s each on 16 vCPUs (AMD EPYC, Intel Xeon)."]}